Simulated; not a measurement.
{"formula": "Na2PdO2", "space_group": "Immm", "property": "point defect", "of": {"defect": "Mg on Na's site"}, "method": {"name": "HSE06 supercell at one k-point, with the atoms held where r²SCAN left them after a search in PBEsol, and corrected for its size", "program": "VASP 6.6.1, with our DFT code for the band gap and the permittivities, and pydefect 0.10.1 for the correction"}, "notes": ["Charges from +1 to −1 were calculated, in a supercell of 60 atoms whose images lie 9.5 Å apart. There, at one mean-value k-point, away from Γ, VASP relaxed ten defect structures with PBEsol, and then, with r²SCAN, the best at each charge that the defect held. A relaxation stops, often at its first step in the second functional, once it is predicted to gain under 4 meV more in the first or 8 meV in the second, and that gain is counted. One that runs out of steps may have up to 50 meV left. The size correction (after Kumagai and Oba) uses a static permittivity of 5.4 to 10.6 by axis.", "Only the nearest neighbours are listed, so longer bonds may be left out.", "In such a compound of Pd, HSE06's gap may be too wide as well as too narrow, and the levels' depths err with it.", "The remaining notes are on the crystal's structure and ground state.", "In our tests on compounds of Rh, Ir, Pd, Pt or Au with oxygen or a halogen, the gap in r²SCAN was typically 30 to 50% narrower than HSE06's, which may itself be too wide."], "caution": "Some of these results are doubtful; see the notes after them.", "values": {"host_band_gap_eV": 3.11, "stable_charges": [1, 0], "further_charges_may_be_stable": true, "transition_levels": [{"charges": "+1/0", "above_valence_band_eV": 2.26, "below_conduction_band_eV": 0.84}]}, "structure": {"cell": {"a": 3.071, "b": 4.549, "c": 9.63}, "sites": [["Na", "4i", 0, 0, 0.3201], ["Pd", "2a", 0, 0, 0], ["O", "4j", 0.5, 0, 0.14]], "relaxed_in": "r²SCAN", "starting_structure": "a calculated one, made by putting other elements into a structure from the Materials Project or the Crystallography Open Database and relaxing it with the learned potential PET-OMat"}, "ground_state": {"method": "r²SCAN", "program": "our DFT code", "energy_above_hull_meV_per_atom": 0, "magnetic_order": "none"}, "notes_on_the_results": {"notes": ["VASP then ran HSE06 on two of the defect's structures and on the perfect cell, with the atoms held. Those are the states that were stable in r²SCAN or might become so, and the hybrid hasn't tested any other charge. The valence-band top is the perfect cell's highest level, moved by r²SCAN's step from its k-point to the true top, and the gap of 3.1 eV is HSE06's by our DFT code.", "As the Fermi level rises through the gap, the defect's charge goes from +1 to 0. (+1/0) lies 2.26 eV above the valence-band top and 0.84 eV below the conduction-band bottom. No negative state was found to be stable in the gap (but no starting structure put a second electron into the first one's distortion).", "Counting from the valence-band top, the study from r²SCAN's energies, in the same gap, has (+1/0) at 2.00 eV. That study's energy at a charge of 0 isn't plain r²SCAN's, whose self-interaction tends to spread a carrier. The trapped electron's energy is taken from its orbital, as calculated in the same structure without that carrier.", "At a charge of +1, it has 4 O at 2.02 Å, where Na had 4 O at 2.31 Å, and lies 0.3 Å off the site. At a charge of 0, with one unpaired electron and 70% of the atoms' spin on one Pd, it has 4 O at 2.00 to 2.04 Å, where Na had 4 O at 2.31 Å, and lies 0.4 Å off the site.", "With self-interaction taken out, the study in r²SCAN traps an electron 1.11 eV from the conduction-band bottom, at a charge of 0. Methods can differ by half an eV or more on such a carrier, even on one structure.", "At a charge of −1 the extra electrons spread widely from each of the search's usual starting structures that settled in PBEsol, whose conduction band lies too low. So four distorted starting structures were relaxed again at a k-point where that band lies 0.31 eV higher. None gave a settled structure with those electrons localised in the gap. A DX centre isn't ruled out."], "on_the_method": {"known_error": "Twenty donors' levels were 0.13 eV from measured ones on average, but the eight deeper than 0.1 eV were 0.3 off and the worst 1.2."}}, "run_times": {"this_property": ["Our DFT code, r²SCAN single point (5 atoms, 135 k-points): 7 s on 4 vCPUs (Intel Xeon).", "Our DFT code, HSE06 single point with band energies (5 atoms, 135 k-points, bands at 7 k-points): 34 s on 16 vCPUs (Intel Xeon).", "Our DFT code, r²SCAN single point with band energies (5 atoms, 384 k-points, bands at 4 k-points): 8 s on 4 vCPUs (Intel Xeon).", "Our DFT code, r²SCAN DFPT Γ-point phonons, permittivity and Born charges with their ground state (5 atoms, 240 k-points, further k-points of its own for the field's response): 12 s on 16 vCPUs (Intel Xeon).", "pydefect, finite-size charge corrections, 16 runs: 2 to 3 s each on 4 vCPUs, summing to 39 s.", "Its runs, timed or not, include those on the perfect crystal, and the semilocal search for the defect's structures."]}}